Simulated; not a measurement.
{"formula": "NpSbBr6", "space_group": "C2", "property": "Mössbauer parameters", "of": {"nucleus": "121Sb"}, "method": {"name": "r²SCAN+rVV10", "program": "dft", "known_error": "In our tests its isomer shifts missed 16 measured ones by 0.5 mm/s on average, and its quadrupole couplings missed 83 measured ones of various elements, three of them Sb's, by 10% in the median."}, "notes": ["The parameters are for atoms at rest. Velocities are for the γ ray of 37.13 keV. The coupling is eQVzz, for the ground level's tabulated quadrupole moment Q of −543 mb (Stone, IAEA, INDC(NDS)-0833, 2021).", "The hyperfine field rests on the calculated magnetic order, leaves out its orbital and dipolar parts, and isn't given as a value. At Sb in Pd₂MnSb it was 15% too large (Phys. Rev. C 13, OSTI 7362589).", "The isomer shift is against InSb, from the density at the nucleus by a straight line that is fitted to the measured shifts of 16 sites. In our tests that line put InSb itself at +0.47 mm/s, and not at zero. How well it ranks similar crystals hasn't been tested.", "Spin–orbit coupling is left out, which can move the gradients at and beside Np and Sb. In our tests it moved some heavy elements' by next to nothing, and Bi's in Bi₂Se₃ by over half.", "The gradients are those of the magnetic state, whose order, uneven filling of the orbitals or slight distortion can give a site a gradient or an asymmetry that the structure's symmetry forbids.", "The remaining notes are on the crystal's structure and ground state.", "A partly filled 5f shell has several states in r²SCAN, and a calculation can end in one that is up to 0.1 eV per atom above the lowest, with another gap and another ranking of the magnetic orders.", "The ground state's moments on neptunium are the spins alone, without the orbital moments that spin–orbit coupling brings. The real moments on neptunium, and their order, may be quite different, or they may vanish.", "r²SCAN puts the filled 5f levels of neptunium too high and the empty ones too low, so the real gap may be much wider than r²SCAN's, as it was by 1.5 to 2 eV in our tests of three dioxides.", "With spin–orbit coupling a gap in r²SCAN+rVV10 is usually too narrow, so it needn't be nearer the real one than the gap without.", "r²SCAN+rVV10 can choose the wrong magnetic order, or give one to a crystal that really has none."], "caution": "The crystal's structure or ground state is in some doubt; see the notes after the results.", "structure": {"cell": {"a": 7.188, "b": 12.534, "c": 6.726, "beta": 110.87}, "sites": [["Np", "2a", 0, 0, 0], ["Sb", "2a", 0, 0.3319, 0], ["Br", "4c", 0.2375, 0.1712, 0.2584], ["Br", "4c", 0.2422, 0.3336, 0.7514], ["Br", "4c", 0.2517, 0.9923, 0.7456]], "relaxed_in": "r²SCAN+rVV10", "starting_structure": "a calculated one from the Open Quantum Materials Database"}, "values": {"sites": {"Sb": {"isomer_shift_mm_per_s": -9.72, "quadrupole_coupling_mm_per_s": 0.36, "Vzz_1e21_V_per_m2": -0.83, "asymmetry": 0.39, "Vzz_axis": "at 29° to its shortest bond (to Br)", "contact_hyperfine_field_T": null}}}, "ground_state": {"method": "r²SCAN+rVV10", "program": "dft", "energy_above_hull_meV_per_atom": 55, "magnetic_order": "antiferromagnetic", "kind_of_order_is_decided_in_this_method": false}, "notes_on_the_results": {"notes": ["At Sb the calculation gives a contact hyperfine field of size 0.7 T.", "By Löwdin's projections, Sb's valence shell holds 1.98 s and 2.11 p electrons, of which the p orbital along the axis of Vzz holds 0.70 electrons, and the two across it 0.70 each on average. These counts move charge from anions to cations, so they compare only between sites with like neighbours, and to about 0.03 electron. In our tests an imbalance of under 0.2 electron followed the gradient poorly. In a few test crystals an s electron was worth about −19 mm/s of shift, and a p electron +1.", "The remaining notes are on the crystal's structure and ground state.", "In its magnetic order, a distortion strains the crystal by up to 0.9% and shifts atoms by up to 0.04 Å, which is averaged out in the structure that is given.", "Its orders lie further apart than couplings of spins could put them, mostly by their fillings of the 5f orbitals, so the order is in doubt."]}, "run_times": {"this_property": ["r²SCAN+rVV10 single point with electric field gradients (16 atoms, 80 k-points, spin-polarised): 5.9 min on 16 vCPUs (Intel Xeon).", "r²SCAN+rVV10 single point (16 atoms, 80 k-points, spin-polarised): 3.6 min on 16 vCPUs (Intel Xeon).", "Together these used 2.5 vCPU-hours."]}}